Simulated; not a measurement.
{"formula": "BaCe2MnN4", "space_group": "Cmcm", "property": "orbital make-up of the electronic states", "method": {"name": "r²SCAN, with Löwdin's projections of the states", "program": "our DFT code", "known_error": "In our tests on 61 crystals, our DFT code and VASP agreed within 0.05 eV on a centre and 1 point on a share nine times in ten, but another choice of orbitals often changes a share by 10 to 60% of itself, and typically moves a centre by 0.1 eV, or by 0.3 for an early metal's d and 0.7 for a metal's p."}, "notes": ["Our DFT code projects the states on free atoms' orbitals, made orthogonal by Löwdin's method, and our own script averages over energy, so counts and shares are approximate.", "A shell's centre is the mean energy of the middle 80% of its filled states, over all its element's atoms, and its marks are the means around their 10% and 90% points. Its count includes its share of the bonds, so a formally empty shell has one too.", "What a shell has below the lowest energy that is counted, as in the 2s bands of N, O and F, is left out, so its count can be short.", "Energies are from the valence-band top, and states are counted down to −12 eV, or −17 for Ba 5p. A shell may have gaps between its marks, so its centre is a mean and needn't be a level. Weight in a distant band can pull a mark far out, and the centre too.", "The shares of the highest filled and the lowest empty state are means over any states that are degenerate with them. Those within 0.3 eV can differ, since a flatter band nearby can outweigh that state.", "The rest of the states lies in shells that aren't named, such as most elements' outer s, or in no orbital, as between the atoms. Most metals' empty p shells aren't projected on, so their neighbours' counts and shares take in part of that weight.", "The empty d shell of Ba is projected on for the shares, and not for the counts.", "The d shells of Ba and Ce are wide enough to take in part of the neighbours' states, so their weight in the filled states can be too high.", "These states are calculated without spin–orbit coupling, which would split Ba 5p and Ce 4f.", "The remaining notes are on the crystal's structure and ground state.", "r²SCAN can choose the wrong magnetic order, or give one to a crystal that really has none."], "caution": "The crystal's structure or ground state is in some doubt; see the notes after the results.", "structure": {"cell": {"a": 3.611, "b": 12.156, "c": 11.972}, "sites": [["Ba", "4c", 0, 0.0985, 0.25], ["Ce", "8f", 0, 0.3676, 0.0496], ["Mn", "4c", 0, 0.8292, 0.25], ["N", "4a", 0, 0, 0], ["N", "4c", 0, 0.4082, 0.25], ["N", "8f", 0, 0.2535, 0.6077]], "relaxed_in": "r²SCAN", "starting_structure": "a calculated one from the Alexandria database"}, "values": {"filled_shells": {"Ba 5p": {"electrons_per_atom": 5.9, "centre_eV": -13.28, "lower_mark_eV": -14.3, "upper_mark_eV": -12.4}, "Ce 5d": {"electrons_per_atom": 1.7, "centre_eV": -3.0, "lower_mark_eV": -4.4, "upper_mark_eV": -1.5}, "Ce 4f": {"electrons_per_atom": 0.9, "centre_eV": -1.61, "lower_mark_eV": -3.3, "upper_mark_eV": -0.3}, "Mn 3d": {"electrons_per_atom": 5.2, "centre_eV": -2.92, "lower_mark_eV": -4.5, "upper_mark_eV": -0.7}, "N 2p": {"electrons_per_atom": 4.1, "centre_eV": -2.78, "lower_mark_eV": -4.3, "upper_mark_eV": -1.3}}, "shares_within_0.3_eV_of_the_valence_band_top_percent": {"Mn 3d": 32, "N 2p": 27, "Ce 4f": 26, "Ba 5d": 6, "Ce 5d": 4, "the rest": 4}, "shares_within_0.3_eV_of_the_conduction_band_bottom_percent": {"Ce 4f": 84, "Ce 5d": 8, "Ba 5d": 3, "Mn 3d": 3, "N 2p": 1, "the rest": 1}, "shares_of_the_highest_filled_state_percent": {"Ce 4f": 34, "Mn 3d": 28, "N 2p": 26, "Ce 5d": 4, "Ba 5d": 4, "the rest": 4}, "shares_of_the_lowest_empty_state_percent": {"Ce 5d": 43, "Ba 5d": 24, "Ce 4f": 20, "Mn 3d": 10, "N 2p": 1, "the rest": 3}}, "ground_state": {"method": "r²SCAN", "program": "our DFT code", "energy_above_hull_meV_per_atom": 20, "magnetic_order": "antiferromagnetic"}, "notes_on_the_results": {"notes": ["The highest energy at which Ba 5p holds most of the states is −12.77 eV, with no empty range between that and the next filled states.", "The remaining notes are on the crystal's structure and ground state.", "Calculated moments can open a gap as narrow as this crystal's in one that is really a metal, as r²SCAN's do in TaSe₂, though a real gap may also be wider."]}, "run_times": {"this_property": ["Our DFT code, r²SCAN single point with density of states, 2 runs (32 atoms, 75 k-points, 360-point k-mesh for the density of states, spin-polarised): 6.0 to 10 min each on 16 vCPUs (Intel Xeon).", "Of these, the runs added for the analysis of the shells (methods run: r²SCAN) used 97 vCPU-minutes.", "Of these, the runs added for the analysis of the band edges (methods run: r²SCAN) used 2.7 vCPU-hours.", "A calculation may also rest on runs that weren't added for it."]}}